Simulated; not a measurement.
{"formula": "BaGdAuSe2S", "space_group": "Cmcm", "property": "Mössbauer parameters", "of": {"nucleus": "155Gd"}, "method": {"name": "r²SCAN+rVV10", "program": "dft", "known_error": "In our tests its isomer shifts missed 17 measured ones by 0.02 mm/s on average, of a range of 0.7."}, "notes": ["The parameters are for atoms at rest. Velocities are for the γ ray of 86.5 keV. The coupling is eQVzz, for the ground level's tabulated quadrupole moment Q of +1270 mb (Stone, IAEA, INDC(NDS)-0833, 2021).", "The isomer shift is against a source in SmPd₃, from the density at the nucleus by a straight line that is fitted to the measured shifts of 17 sites. Thirteen of those sites are in closely related silicides, and none is in an oxide. In our tests on three metals, Vzz was 0.4 to 1.6 times the measured one.", "Spin–orbit coupling is left out, which can move the gradients at and beside Gd and Au. In our tests it moved some heavy elements' by next to nothing, and Bi's in Bi₂Se₃ by over half.", "The gradients are those of the magnetic state, whose order, uneven filling of the orbitals or slight distortion can give a site a gradient or an asymmetry that the structure's symmetry forbids.", "The remaining notes are on the crystal's structure and ground state.", "The gap in r²SCAN+rVV10 is typically 20 to 30% too narrow, by our tests.", "r²SCAN+rVV10 can choose the wrong magnetic order, or give one to a crystal that really has none."], "values": {"sites": {"Gd": {"isomer_shift_mm_per_s": 0.59, "quadrupole_coupling_mm_per_s": 2.13, "Vzz_1e21_V_per_m2": 4.85, "asymmetry": 0.73, "Vzz_axis": "at 63° to its shortest bond (to S)"}}}, "structure": {"cell": {"a": 4.198, "b": 13.956, "c": 10.474}, "sites": [["Ba", "4c", 0, 0.2583, 0.25], ["Gd", "4a", 0, 0, 0], ["Au", "4c", 0, 0.5308, 0.25], ["Se", "8f", 0, 0.3584, 0.551], ["S", "4c", 0, 0.9261, 0.25]], "relaxed_in": "r²SCAN+rVV10", "starting_structure": "a calculated one from the Open Quantum Materials Database"}, "ground_state": {"method": "r²SCAN+rVV10", "program": "dft", "energy_above_hull_meV_per_atom": 13, "magnetic_order": "antiferromagnetic"}, "notes_on_the_results": {"notes": ["No hyperfine field is given, since in our tests at Eu and Gd its contact part was 3 to 8 times the whole measured field."]}, "run_times": {"this_property": ["r²SCAN+rVV10 single point with electric field gradients (24 atoms, 72 k-points, spin-polarised): 49 s on 16 vCPUs (AMD EPYC)."]}}